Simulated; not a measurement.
{"property": "local vibrational modes of a defect", "host": "bulk 2H-WS₂", "formula": "WS2", "defect": "N on a site of S paired with a vacancy of S", "symbol": "N_S–v_S", "charge": "-1", "space_group_of_the_host": "P6_3/mmc", "series": ["Local modes of N on a site of S paired with another defect, in bulk 2H-WS₂", "Local modes of N_S–v_S in bulk 2H-WS₂, by charge", "Local modes of N_S–v_S(-1) across hosts"], "method": "Every value is calculated by DFT, and not measured, in the plane-wave PAW program VASP 6.6.1, and is in the meta-GGA r²SCAN unless it's under another method's name. The cell has 72 sites, on the measured lattice (Schutte et al., Journal of Solid State Chemistry, 1987, doi:10.1016/0022-4596(87)90057-0), with one mean-value k-point, a cutoff of 500 eV and the PAW files N_GW_new, S_GW and W_sv_GW. Its charge has a uniform background, and its forces no correction for that. Each run began with a rough one in PBEsol, from neutral atoms, whose mismatch in charge can set off a BRMIX warning there. The form and spin that it starts from were the lowest at this charge in HSE06, in a search of many sites, shapes and spins in our DFT code, on an earlier build, in which this charge is stable for some Fermi levels. That leaves out states whose carrier spreads into the host's bands. Such a search misses a lower form in about 4% of cases. r²SCAN relaxed that start, and moved the light atom (N#1) by ±0.02 Å along three axes. The other force constants began as the perfect supercell's in r²SCAN, with guessed springs for new bonds. Those that a local mode needs were then calculated, by further moves along it, until at least 95% of it lay along calculated moves. That analysis is by our own code. To compare methods, the screened hybrid HSE06 and the GGAs PBEsol and RPBE were each set to relax the defect in that cell, and to move it there along the highest of those modes, up to three (only the highest of a degenerate set), allowing for a small change in their shape. All keep that one lattice. Each method's own would change its values. There is no dispersion term, spin–orbit coupling, temperature or zero-point expansion of the lattice.", "lab_check": "For modes of heavier atoms, r²SCAN passed a check against 45 measured lines in semiconductors, with none in an oxide. It found no mode for one. Its harmonic values of the rest were 2.0% off on average and 9% at worst, and its changes between defects in one host were 8% off, with the right sign in 269 of the 270 that were over 3%. HSE06 was about 2% off, and PBEsol and RPBE 3 to 4% too low. Over both H and heavier atoms, 45 isotope shifts were 4.6% off. Most of the measured lines were read in abstracts, reviews and tables, and no mode in a gap of the host's bands was among them.", "known_error": "In 95 defects in oxides, nitrides and other crystals with wide gaps, a cell of about twice this size changed local modes by 0.5% on average and 2.6% at most, but for one that relaxed otherwise. A 2×2×2 k-mesh changed those of about 120 defects by 0.2% on average and 3% at most. Harder PAW files at 950 eV changed 115 defects' modes by 0.5% on average and 7% at most. Moving every atom changed three defects' by at most 0.2%. A mode near a band's edge can count as local in one cell and not in another, and one can be missed if it's weakly localised, above all in a gap, or if it lies mostly on a displaced neighbour. Under 1,000 cm⁻¹ HSE06's values, which come from its forces, are now and then rough. ", "definitions": "A local mode here lies outside the perfect crystal's phonon bands (over 1% above their top, or in a gap and 2.5% clear of them), and has at least 30% of its kinetic energy on the light atoms and their neighbours. The defect's other atoms may have modes of their own, which are given apart, and only where they were calculated and lie over 2% above the bands. The point group is that of the atoms within about 3 Å of the defect, to 0.05 Å. Modes that it makes degenerate are given as one, at their mean, since the cell's shape and its k-points can split them, and can lower the point group too. Wavenumbers are harmonic unless they're called anharmonic, and are for each element's commonest isotope. Whether a mode shows in infrared absorption or Raman scattering isn't calculated. A light atom's force constants and own wavenumbers are with every other atom held, along its three principal axes, and aren't lines of a spectrum. Its quartiles are those of the wavenumbers among which its kinetic energy along that axis is shared once all atoms move. Inside the host's bands these are rough, since they rest mostly on the perfect crystal's force constants, and are no sharp lines. A small v is a vacancy.", "structure_in_r²SCAN": {"shape": "One N lies 0.55 Å from a 3-fold site of S, with 3 W at 1.99 to 2.05 Å. A 3-fold site of S is empty, 3.13 Å from the N.", "point_group": "C1", "atoms_Å": {"N#1": "0.000 0.000 0.000", "W#2": "0.016 1.674 -1.069", "W#3": "1.475 -0.898 -1.038", "W#4": "-1.530 -0.912 -1.013"}, "largest_force_left_eV/Å": 0.007}, "electrons_in_r²SCAN": {"net_spin_μB": 0, "least_gap_within_one_spin_at_the_k_point_eV": 1.18, "energies_of_other_net_spins_above_it_unrelaxed_eV": {"2 μB": 1.05}}, "top_of_the_host's_phonon_bands_in_r²SCAN": "449 cm⁻¹, from the force constants of a perfect cell of 120 sites. Those lack the long-range field of the longest longitudinal optical waves, which may lie higher, or in a gap. Without that field a gap among the optical bands can also close, and a mode in it then isn't listed.", "local_modes": [{"r²SCAN_wavenumber_cm⁻¹": 617, "degeneracy": 1, "lies": "37% above the host's phonon bands", "motion": "It mainly stretches W#3–N#1.", "shares_of_its_kinetic_energy": {"N#1": 0.93, "W#3": 0.03}, "moves_for_a_longest_of_1": {"N#1": "-0.60 0.36 0.72"}, "changes_of_bonds_with_those_moves": {"N#1–W#2": 0.1, "N#1–W#3": 1.01}, "direction_of_N#1's_move": "44° from the c axis", "isotopes_in_r²SCAN": [{"change": "¹⁵N in place of ¹⁴N at N#1", "wavenumber_cm⁻¹": 598, "shift_cm⁻¹": -19.4}], "by_method_cm⁻¹": {"r²SCAN": 617, "HSE06": 625, "PBEsol": 607, "RPBE": 597}, "methods'_range_as_%_of_their_mean": 4.6}, {"r²SCAN_wavenumber_cm⁻¹": 611, "degeneracy": 1, "lies": "36% above the host's phonon bands", "shares_of_its_kinetic_energy": {"N#1": 0.94, "W#2": 0.02}, "moves_for_a_longest_of_1": {"N#1": "0.42 -0.64 0.64"}, "changes_of_bonds_with_those_moves": {"N#1–W#2": 0.92, "N#1–W#3": -0.27, "N#1–W#4": 0.37}, "direction_of_N#1's_move": "50° from the c axis", "isotopes_in_r²SCAN": [{"change": "¹⁵N in place of ¹⁴N at N#1", "wavenumber_cm⁻¹": 591, "shift_cm⁻¹": -19.5}], "by_method_cm⁻¹": {"r²SCAN": 611, "HSE06": 620, "PBEsol": 602, "RPBE": 590}, "methods'_range_as_%_of_their_mean": 4.9}, {"r²SCAN_wavenumber_cm⁻¹": 551, "degeneracy": 1, "lies": "23% above the host's phonon bands", "shares_of_its_kinetic_energy": {"N#1": 0.94}, "moves_for_a_longest_of_1": {"N#1": "0.69 0.69 0.22"}, "changes_of_bonds_with_those_moves": {"N#1–W#2": -0.48, "N#1–W#4": 0.96}, "direction_of_N#1's_move": "77° from the c axis", "isotopes_in_r²SCAN": [{"change": "¹⁵N in place of ¹⁴N at N#1", "wavenumber_cm⁻¹": 533, "shift_cm⁻¹": -17.5}], "by_method_cm⁻¹": {"r²SCAN": 551, "HSE06": 557, "PBEsol": 546, "RPBE": 533}, "methods'_range_as_%_of_their_mean": 4.5}, {"r²SCAN_wavenumber_cm⁻¹": 201, "degeneracy": 1, "lies": "in the gap between the host's phonon bands, from 190 to 299 cm⁻¹", "motion": "It's mostly a motion of other atoms, with under a tenth of its kinetic energy on N#1.", "shares_of_its_kinetic_energy": {"W#3": 0.34, "W#2": 0.28, "W#4": 0.22}, "moves_for_a_longest_of_1": {"N#1": "0.08 0.14 -0.62", "W#2": "-0.20 0.88 -0.04", "W#3": "0.86 -0.51 0.01", "W#4": "-0.74 -0.31 -0.01"}, "changes_of_bonds_with_those_moves": {"N#1–W#2": 0.31, "N#1–W#3": 0.53, "N#1–W#4": 0.51}}], "light_atoms_in_r²SCAN": [{"atom": "N#1", "neighbours_Å": {"W#2": 1.986, "W#3": 2.015, "W#4": 2.049}, "principal_axes": [{"axis": "0.73 -0.64 -0.24", "force_constant_eV/Å²": 18.8, "own_wavenumber_cm⁻¹": 604, "quartiles_cm⁻¹": [610, 620, 620]}, {"axis": "0.00 -0.36 0.93", "force_constant_eV/Å²": 18.2, "own_wavenumber_cm⁻¹": 594, "quartiles_cm⁻¹": [610, 610, 620]}, {"axis": "0.68 0.68 0.26", "force_constant_eV/Å²": 14.9, "own_wavenumber_cm⁻¹": 538, "quartiles_cm⁻¹": [550, 550, 550]}]}], "bonds_by_method_Å": {"mean from N#1 to W#2, W#3 and W#4": {"r²SCAN": 2.017, "HSE06": 2.009, "PBEsol": 2.015, "RPBE": 2.032}}, "host_crystal": {"primitive_cell_Å": ["3.1530 0.0000 0.0000", "-1.5765 2.7306 0.0000", "0.0000 0.0000 12.3230"], "supercell_matrices": {"72 sites": [[-2, 2, 0], [-4, -2, 0], [1, 0, 1]]}}, "run_times": ["r²SCAN relaxation, force constants and local modes, in VASP, in the small cell (71 atoms): 2,348 s on 16 vCPUs (AMD EPYC).", "HSE06 relaxation and displacements, in VASP, in the small cell (71 atoms): 4,995 s on 32 vCPUs (Intel Xeon).", "PBEsol relaxation and displacements, in VASP, in the small cell (71 atoms): 365 s on 16 vCPUs (AMD EPYC).", "RPBE relaxation and displacements, in VASP, in the small cell (71 atoms): 691 s on 16 vCPUs (AMD EPYC).", "r²SCAN single point at another spin, in VASP, in the small cell (71 atoms): 187 s on 16 vCPUs (AMD EPYC)."]}